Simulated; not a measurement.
{"formula": "Ti3Ni2Ir", "space_group": "Cmmm", "property": "magnetic ground state among collinear orders", "method": {"name": "r²SCAN", "program": "dft", "known_error": "On metals with no moment on V to Ni or in an f shell in our tests, it told rightly whether a magnet has a net moment or is an antiferromagnet in 4 of 7, gave moments to 7 of 18 that have no magnetic order, and made weak magnets' moments several times too large. Its competing phases and elements may have used any of our builds. Put on one zero, their energies agreed within 0.13 meV per atom in nine of ten, but about one magnetic run in fifty ended in another state."}, "notes": ["The moments are spins alone, and a site's is that within a sphere whose radius is about 0.4 of its atom's shortest bond.", "A label such as Ti2 counts that element's sites, in the structure's order.", "The values with spin–orbit coupling rest on a further run, with no atom moved and the spins started along c. All the others leave it out."], "caution": "Some of these results are doubtful; see the notes after them.", "values": {"magnetic_order": "antiferromagnetic", "kind_of_order_is_decided_in_this_method": false, "net_moment_μB_per_formula_unit": 0.0, "site_moments_μB": {"Ti2": [0.22, -0.22]}, "with_spin_orbit": {"sizes_of_spin_moments_μB": {"Ti": {"from": 0.01, "to": 0.22}}}, "without_it_on_the_same_k_points": {"sizes_of_spin_moments_μB": {"Ti": {"from": 0.01, "to": 0.22}}}, "list_of_orders": [{"order": "the ground state's order (spins opposed in half of the Ti2–Ti2 pairs at 2.92 Å, none at 2.94 Å and all at 4.62 Å)", "energy_meV_per_magnetic_atom": -1.4}, {"order": "no moments", "energy_meV_per_magnetic_atom": 0}]}, "structure": {"cell": {"a": 4.312, "b": 13.231, "c": 2.923}, "sites": [["Ti", "2a", 0, 0, 0], ["Ti", "4i", 0, 0.3245, 0], ["Ni", "4j", 0, 0.1491, 0.5], ["Ir", "2c", 0.5, 0, 0.5]], "relaxed_in": "r²SCAN", "starting_structure": "a calculated one from the Alexandria database"}, "ground_state": {"method": "r²SCAN", "program": "dft", "energy_above_hull_meV_per_atom": 36}, "notes_on_the_results": {"notes": ["By their coarse meshes of k-points, the list's energies can be several meV off.", "The magnetic order is undecided, since the lowest states are too close to rank with confidence. The values are for one of them. Spins are opposed in 1/4 of the Ti2–Ti2 pairs at 2.92 Å and in half at 4.13 Å. The spins form (110) layers 1.4 to 2.7 Å apart, two up and two down. Only some starts reach its moments, and DFT often gives such a metal moments that the real one lacks, so this one's may not be real.", "This is the lowest state found from 15 collinear starts. The list's distances and energies, per magnetic atom, are from rougher runs with fewer k-points, on the structure relaxed from parallel spins. With the two compared states relaxed and with the full k-points, this state lies 2.9 meV per magnetic atom below the state without moments. The atoms that count as magnetic here are 2/3 of the Ti."]}}